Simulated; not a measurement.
{"formula": "RbNiF3", "space_group": "Pm-3m", "property": "surface energy and band edges", "of": {"face": "(2 1 0)", "terminations": ["0.5 F (out of NiF2), with RbF0.5 (out of RbF) at 0.91 Å and NiF2 at 1.82 Å beneath it as cut", "0.5 F (out of RbF), with NiF1.5 (out of NiF2) at 0.91 Å and RbF at 1.82 Å beneath it as cut"]}, "method": {"name": "r²SCAN+U (U = 2.4 eV on Ni) on a slab, with HSE06 for the band edges that are marked so", "program": "dft", "known_error": "Magnets with a gap are untested, and on ten faces of other crystals ionisation energies were on average 0.8 eV too low in r²SCAN and 0.4 eV off in HSE06, and up to 1.7 and 1.1 too low. No slab in those tests had a U."}, "notes": ["The slab was started in the crystal's magnetic order, and no other was tried at the face.", "The band edges are the crystal's own, and leave out the face's states in the gap, which either side may hold.", "The moments are sizes, for each element's outermost atoms, however deep those lie. Each is within a sphere whose radius is about 0.4 of its atom's shortest bond, so a change in that bond at the face changes the value by that alone.", "The cut isn't flat, but goes round some atoms.", "The cut breaks 26.9 Rb–F (2.88 Å) and 8.1 Ni–F (2.04 Å) bonds per nm², for the two new faces together.", "The slab's two sides differ, so its energy and stress are their means, and any pair of numbers is in the order of the terminations.", "With a U, the d or f electrons at a face may have several states, and no other was sought.", "The slab is bare and stoichiometric. A learned potential (PET-OMat) chose its cut and starting positions, from which r²SCAN+U relaxed it, with its middle held. A reconstruction may have been missed.", "The remaining notes are on the crystal's structure and ground state.", "In our tests on five chlorides and bromides, the gap in r²SCAN with a U was up to 1.5 eV too narrow. We have tested no fluoride, whose gap may be several eV too narrow.", "r²SCAN+U can choose the wrong magnetic order, or give one to a crystal that really has none."], "structure": {"cell": {"a": 4.078}, "sites": [["Rb", "1a", 0, 0, 0], ["Ni", "1b", 0.5, 0.5, 0.5], ["F", "3c", 0, 0.5, 0.5]], "relaxed_in": "r²SCAN+U (U = 2.4 eV on Ni)", "starting_structure": "a calculated one from the Materials Cloud three-dimensional crystals database, as copied in the data set Massive Atomic Diversity", "slab": {"atoms": 90, "thickness_A": 16.4, "surface_cell": {"a": 8.16, "b": 9.99, "gamma": 114.1}}}, "values": {"mean_surface_energy_J_per_m2": 0.81, "ionisation_energy_eV": [6.98, 7.82], "electron_affinity_eV": [1.97, 2.81], "ionisation_energy_hse06_eV": [7.6, 8.42], "electron_affinity_hse06_eV": [1.45, 2.27], "filled_surface_states_above_valence_top_eV": 1.09, "empty_surface_states_below_conduction_bottom_eV": 1.23, "mean_tensile_surface_stress_averaged_over_directions_N_per_m": 0.0, "outer_atoms_move_out_from_slab_middle_A": [{"F": -0.17}, {"F": -0.01}], "moment_within_spheres_of_topmost_atoms_μB": [{"Ni": 1.67}, {"Ni": 1.66}], "their_moment_within_spheres_in_the_crystal_μB": [{"Ni": 1.75}, {"Ni": 1.75}]}, "ground_state": {"method": "r²SCAN+U", "program": "dft", "energy_above_hull_meV_per_atom": 0, "magnetic_order": "antiferromagnetic"}, "notes_on_the_results": {"notes": ["Another cut of this face gives 0.77 J/m²."]}, "run_times": {"this_property": ["The learned potential PET-OMat, first guess at the structure, which DFT may not use (10 atoms): 8 s on 4 vCPUs (AMD EPYC).", "The learned potential PET-OMat, screening and relaxations of candidate slabs, 3 runs (at most 96 atoms): from 60 s (1 face) to 2.2 min (7 faces) on 16 vCPUs, summing to 4.5 min.", "r²SCAN+U single point, 12 runs (spin-polarised, cell with vacuum): from 23 s (50 atoms, 16 k-points) to 3.1 min (90 atoms, 9 k-points) on 16 vCPUs (AMD EPYC), summing to 13 min.", "r²SCAN+U single point, 5 runs (spin-polarised): from 10 s (10 atoms, 96 k-points) to 40 s (30 atoms, 16 k-points, cell with vacuum) on 4 vCPUs (AMD EPYC), summing to 2.0 min.", "r²SCAN+U relaxation in a fixed cell, 8 runs (spin-polarised, cell with vacuum): from 13 s (30 atoms, 9 k-points, 4 steps) to 1.8 min (90 atoms, 4 k-points, 5 steps) on 16 vCPUs (AMD EPYC), summing to 7.2 min.", "r²SCAN+U single point with band energies, 4 runs (spin-polarised, cell with vacuum): from 50 s (50 atoms, 16 k-points, bands at 17 k-points) to 5.3 min (90 atoms, 9 k-points, bands at 15 k-points) on 16 vCPUs (AMD EPYC), summing to 12 min.", "r²SCAN+U single point with band energies (10 atoms, 4×4×4 k-mesh, bands at 1 k-point, spin-polarised): 7 s on 4 vCPUs (AMD EPYC).", "HSE06 single point with band energies (10 atoms, 4×4×4 k-mesh, bands at 1 k-point, spin-polarised): 19 s on 16 vCPUs (AMD EPYC).", "HSE06 single point, 4 runs (spin-polarised, cell with vacuum): from 1.8 min (30 atoms, 9 k-points) to 4.6 min (60 atoms, 4 k-points) on 16 vCPUs (AMD EPYC), summing to 14 min.", "Together these used 14 vCPU-hours.", "These runs were for 4 cuts of its faces together."]}}